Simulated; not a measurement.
{"material": "amorphous Al₆₄Ti₁₉Si₁₁Zn₆ oxide", "family": "silicate glasses and oxynitrides", "design": {"base": "Al", "second": "Ti", "second_percent": 19, "third": "Zn", "third_percent": 6, "fourth": "Si", "fourth_percent": 11, "nitrogen": 0}, "nominal_atomic_percent": {"Al": 24.43, "O": 61.83, "Si": 4.2, "Ti": 7.25, "Zn": 2.29}, "method": "One cell of this glass, which learned potentials quenched from the melt and DFT then relaxed. One cell's values scatter about the glass's. Springs kept the hot anions from pairing. So fast a quench leaves more disorder than a real glass has, and the composition may really crystallise or unmix. VASP then calculated the cells in r²SCAN+rVV10 at one k-point, without spin. A cell counts as relaxed if no force is over 0.15 eV/Å. A learned potential proposes how the ions follow a strain or a field, and directions in which it slides are pinned. That can leave one cell's modulus a fifth too high. The moduli are Voigt's averages, an upper bound. Neighbours are counted within 1.32 times the cation's usual distance to its three nearest anions, and their means are over the cations. The mean bond length averages each kind of bond's median. The formation energy is from the elements' crystals and molecules, whose runs had their own cutoff and k-meshes, with no correction. The electrons' responses are plain r²SCAN's. The spectrum is of independent electrons on a finer mesh, with the empty bands raised by HSE06's shift. Tauc's line is fitted where α is 30,000 to 200,000 per cm, and no gap is given where it ends well below the cells' lowest transitions. The index is at 633 nm, from ε∞ in a finite field, with that spectrum's dispersion.", "check_against_measurements": {"summary": "Against measurements on dense films and bulk glasses of oxides and oxynitrides, this method's mean error, and its root-mean-square error in a change, were: density 1% low and 5% (45 cases); Young's modulus 18% low and 21% (29 cases); index 1% high and 3% (34 cases); dielectric constant κ 3% low and 37% (76 cases); Tauc gap 13% low and 23% (31 cases, and 1 with no value). Over amorphous materials of all sorts, they were 1% high and 2% for 50 bond lengths, and 1% high and 13% for 53 coordination numbers. No formation energy or thermal conductivity was compared.", "properties": {"density": {"bar": "met", "least_change_taken_as_resolved": "12%"}, "Young's modulus": {"bar": "missed, with an error in a change of 21% (23% among films), against a bar of 11% and 64% for predicting no change", "least_change_taken_as_resolved": "26%"}, "refractive index": {"bar": "missed, with an error in a change of 4.1% among films, against a bar of 3.5% and 19% for predicting no change", "least_change_taken_as_resolved": "7%"}, "dielectric constant κ": {"bar": "missed, with an error in a change of 37% (45% among films), against a bar of 15% and 90% for predicting no change", "least_change_taken_as_resolved": "45%"}, "Tauc gap": {"bar": "missed, with an error in a change of 23%, against a bar of 9% and 39% for predicting no change", "least_change_taken_as_resolved": "26%"}, "mean bond length": {"bar": "missed, with an error in a change of 2.7% among films, against a bar of 2% and 22% for predicting no change", "least_change_taken_as_resolved": "4%"}, "mean coordination number": {"bar": "missed, with an error in a change of 13% (15% among films), against a bar of 10% and 69% for predicting no change", "least_change_taken_as_resolved": "17%"}}}, "atoms_in_the_cell": {"Al": 24, "O": 60, "Si": 4, "Ti": 7, "Zn": 2}, "density_g_per_cm3": 3.398, "youngs_modulus_gpa": 157.959, "mean_coordination": 4.811, "mean_bond_length_angstrom": 1.846, "formation_energy_ev_per_atom": -3.131, "static_dielectric_constant": 11.405, "refractive_index": 1.822, "tauc_gap_ev": 4.572, "bulk_modulus_gpa": 114.811, "shear_modulus_gpa": 62.155, "electronic_dielectric_constant": 3.23, "hse06_gap_between_levels_at_gamma_ev": 3.96, "failures": [], "structure_from_the_learned_potential": {"cubic_cell_side_angstrom": 10.222, "positions_angstrom": {"Al": [[1.558, 6.017, 7.631], [2.341, 1.708, 6.778], [2.315, 3.284, 9.514], [1.743, 2.394, 2.543], [1.624, 9.087, 6.166], [6.902, 6.78, 6.013], [9.48, 2.687, 3.669], [5.988, 9.673, 5.751], [5.865, 9.186, 2.471], [0.055, 3.019, 8.088], [3.797, 3.746, 1.646], [3.645, 8.322, 3.929], [9.617, 4.579, 5.773], [4.756, 5.648, 4.217], [9.247, 1.267, 6.136], [8.668, 5.8, 0.907], [3.646, 6.034, 9.513], [6.562, 4.153, 2.529], [5.722, 6.61, 1.686], [4.04, 7.333, 6.75], [0.846, 0.079, 3.812], [7.102, 1.243, 3.41], [8.833, 0.251, 9.251], [6.886, 3.452, 5.23]], "O": [[8.996, 4.201, 0.334], [2.762, 2.313, 0.814], [4.456, 8.707, 5.56], [1.741, 8.152, 1.766], [0.05, 9.913, 5.74], [2.236, 7.564, 6.767], [4.593, 8.35, 8.263], [1.128, 5.187, 6.004], [0.909, 1.847, 4.085], [9.904, 6.962, 1.306], [7.347, 9.47, 9.122], [7.307, 0.858, 6.321], [0.574, 6.762, 3.814], [3.138, 6.532, 4.167], [5.232, 6.311, 5.831], [4.086, 9.523, 2.456], [8.388, 5.879, 5.978], [6.863, 6.881, 7.784], [7.302, 8.434, 5.71], [10.09, 4.337, 4.052], [7.781, 2.901, 2.917], [8.466, 1.524, 0.305], [0.718, 2.317, 6.597], [3.393, 4.507, 0.066], [4.73, 0.619, 10.082], [3.93, 4.081, 4.952], [8.062, 6.657, 9.74], [10.156, 6.832, 7.948], [2.084, 6.879, 9.385], [10.102, 9.328, 9.689], [1.346, 4.382, 8.467], [7.236, 5.636, 1.864], [5.262, 7.48, 3.215], [1.661, 0.52, 2.201], [5.821, 2.27, 4.318], [4.83, 5.056, 2.429], [2.396, 0.003, 7.34], [5.669, 3.093, 1.229], [8.597, 3.024, 5.5], [3.636, 5.744, 7.747], [9.116, 4.259, 7.638], [2.179, 4.204, 2.67], [9.876, 9.048, 3.123], [0.562, 2.45, 9.713], [6.548, 8.18, 1.169], [6.468, 4.823, 4.259], [2.6, 9.563, 9.972], [0.017, 2.603, 1.991], [9.199, 1.364, 7.941], [5.967, 3.162, 6.727], [6.595, 0.539, 1.835], [3.669, 2.285, 2.944], [2.131, 9.214, 4.457], [3.199, 2.548, 8.093], [5.087, 6.642, 0.017], [8.735, 0.958, 4.157], [5.171, 0.489, 7.224], [3.454, 1.589, 5.468], [6.618, 2.054, 8.851], [6.324, 9.958, 4.024]], "Si": [[0.393, 7.705, 2.559], [6.317, 1.666, 7.349], [4.185, 2.53, 4.448], [9.557, 2.719, 0.555]], "Ti": [[3.907, 9.974, 8.533], [6.617, 7.864, 9.443], [6.288, 1.617, 0.367], [1.605, 5.298, 4.143], [8.637, 6.006, 8.013], [3.145, 0.351, 1.237], [1.171, 8.232, 10.208]], "Zn": [[4.159, 4.028, 7.032], [8.672, 9.12, 4.642]]}}, "structure_relaxed_by_dft": {"cubic_cell_side_angstrom": 10.222, "positions_angstrom": {"Al": [[1.555, 6.014, 7.62], [2.348, 1.7, 6.782], [2.312, 3.292, 9.511], [1.745, 2.399, 2.54], [1.613, 9.085, 6.166], [6.889, 6.785, 6.04], [9.481, 2.687, 3.662], [5.99, 9.677, 5.757], [5.874, 9.177, 2.481], [0.061, 3.018, 8.083], [3.794, 3.758, 1.635], [3.638, 8.324, 3.931], [9.61, 4.587, 5.76], [4.753, 5.649, 4.212], [9.256, 1.271, 6.144], [8.67, 5.792, 0.909], [3.634, 6.05, 9.506], [6.555, 4.148, 2.518], [5.714, 6.606, 1.68], [4.024, 7.34, 6.738], [0.841, 0.084, 3.813], [7.112, 1.243, 3.402], [8.837, 0.242, 9.252], [6.894, 3.462, 5.233]], "O": [[8.997, 4.196, 0.318], [2.755, 2.327, 0.816], [4.457, 8.715, 5.555], [1.753, 8.123, 1.787], [0.05, 9.92, 5.739], [2.221, 7.558, 6.747], [4.566, 8.35, 8.258], [1.125, 5.173, 5.996], [0.916, 1.855, 4.08], [9.891, 6.941, 1.346], [7.355, 9.465, 9.115], [7.318, 0.873, 6.315], [0.573, 6.778, 3.854], [3.134, 6.533, 4.168], [5.222, 6.31, 5.833], [4.093, 9.53, 2.48], [8.349, 5.85, 5.976], [6.842, 6.854, 7.806], [7.305, 8.437, 5.753], [10.081, 4.35, 4.035], [7.779, 2.899, 2.896], [8.472, 1.508, 0.312], [0.725, 2.307, 6.598], [3.377, 4.525, 0.062], [4.741, 0.633, 10.083], [3.94, 4.075, 4.955], [8.087, 6.666, 9.741], [10.133, 6.805, 7.897], [2.07, 6.9, 9.379], [10.115, 9.327, 9.692], [1.34, 4.386, 8.467], [7.22, 5.622, 1.832], [5.26, 7.474, 3.212], [1.677, 0.518, 2.201], [5.83, 2.259, 4.325], [4.82, 5.064, 2.424], [2.401, 10.216, 7.345], [5.65, 3.097, 1.23], [8.605, 3.025, 5.479], [3.613, 5.752, 7.74], [9.116, 4.241, 7.62], [2.182, 4.207, 2.674], [9.875, 9.055, 3.12], [0.571, 2.446, 9.708], [6.548, 8.18, 1.17], [6.453, 4.81, 4.24], [2.629, 9.582, 10.002], [0.023, 2.607, 1.986], [9.198, 1.369, 7.95], [5.976, 3.173, 6.733], [6.58, 0.539, 1.835], [3.672, 2.282, 2.938], [2.128, 9.22, 4.457], [3.203, 2.542, 8.097], [5.085, 6.645, 0.009], [8.746, 0.966, 4.147], [5.183, 0.487, 7.23], [3.458, 1.58, 5.471], [6.63, 2.055, 8.857], [6.361, 9.942, 4.029]], "Si": [[0.388, 7.697, 2.578], [6.328, 1.671, 7.352], [4.19, 2.521, 4.448], [9.562, 2.712, 0.549]], "Ti": [[3.908, 9.98, 8.539], [6.635, 7.853, 9.452], [6.294, 1.623, 0.372], [1.599, 5.296, 4.143], [8.623, 5.978, 8.018], [3.181, 0.383, 1.256], [1.21, 8.268, 0.007]], "Zn": [[4.164, 4.035, 7.039], [8.648, 9.134, 4.639]]}}, "run_times": ["melt and quench on the learned potential PET-MAD-S 1.6 (with VASP's single points, to correct its pressure), 6 runs (97 to 100 atoms): 6,785 to 7,317 s each on 4 vCPUs (AMD EPYC, Intel Xeon).", "r²SCAN+rVV10 relaxation in VASP, 6 runs (97 to 100 atoms): 503 to 920 s each on 16 vCPUs (AMD EPYC, Intel Xeon).", "r²SCAN response to a field in VASP, 4 runs (97 to 100 atoms): 814 to 1,501 s each on 16 vCPUs (AMD EPYC, Intel Xeon).", "r²SCAN+rVV10 force constants in VASP, 4 runs (97 to 100 atoms): 761 to 1,165 s each on 16 vCPUs (AMD EPYC, Intel Xeon).", "r²SCAN+rVV10 elastic constants in VASP, 6 runs (97 to 100 atoms): 1,253 to 1,885 s each on 16 vCPUs (AMD EPYC, Intel Xeon).", "HSE06 levels in VASP, 4 runs (97 to 100 atoms): 130 to 229 s each on 16 vCPUs (AMD EPYC, Intel Xeon).", "r²SCAN optical spectrum in VASP, 4 runs (97 to 100 atoms): 335 to 589 s each on 16 vCPUs (AMD EPYC, Intel Xeon)."]}